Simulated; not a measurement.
{"formula": "Hf3Zr2", "space_group": "Cmcm", "property": "orbital make-up of the electronic states", "method": {"name": "r²SCAN, with Löwdin's projections of the states", "program": "our DFT code", "known_error": "In our tests on 61 crystals, our DFT code and VASP agreed within 0.05 eV on a centre and 1 point on a share nine times in ten, but another choice of orbitals often changes a share by 10 to 60% of itself, and typically moves a centre by 0.1 eV, or by 0.3 for an early metal's d and 0.7 for a metal's p."}, "notes": ["Our DFT code projects the states on free atoms' orbitals, made orthogonal by Löwdin's method, and our own script averages over energy, so counts and shares are approximate.", "A shell's centre is the mean energy of the middle 80% of its filled states, over all its element's atoms, and its marks are the means around their 10% and 90% points. Its count includes its share of the bonds, so a formally empty shell has one too.", "Energies are from the Fermi level, and states are counted down to −17 eV. A shell may have gaps between its marks, so its centre is a mean and needn't be a level. Weight in a distant band can pull a mark far out, and the centre too.", "Densities of states are of both spins, and are converged to about 5%, except beside narrow peaks and in dips. Those at the Fermi level are averaged over about 0.1 eV, so beside a steep edge they take in its tail.", "The rest of the states lies in shells that aren't named, such as most elements' outer s, or in no orbital, as between the atoms. Most metals' empty p shells aren't projected on, so their neighbours' counts and shares take in part of that weight.", "These states are calculated without spin–orbit coupling, which would split Hf 5d."], "structure": {"cell": {"a": 16.109, "b": 5.57, "c": 5.085}, "sites": [["Hf", "4c", 0, 0.1654, 0.25], ["Hf", "8g", 0.2013, 0.165, 0.25], ["Zr", "8g", 0.1004, 0.6696, 0.25]], "relaxed_in": "r²SCAN", "starting_structure": "a calculated one from the Alexandria database"}, "values": {"filled_shells": {"Hf 5d": {"electrons_per_atom": 3.0, "centre_eV": -1.69, "lower_mark_eV": -3.2, "upper_mark_eV": -0.5}, "Zr 4d": {"electrons_per_atom": 3.1, "centre_eV": -1.68, "lower_mark_eV": -3.3, "upper_mark_eV": -0.5}}, "states_at_the_fermi_level_per_eV_per_atom": 0.68, "mean_states_per_eV_per_atom_in_ranges_from_the_fermi_level": {"−1.5 to 0 eV": 1.08, "−0.3 to 0 eV": 0.6, "0 to 0.3 eV": 1.03, "0 to 1.5 eV": 1.46}, "shares_at_the_fermi_level_percent": {"Hf 5d": 51, "Zr 4d": 37, "the rest": 12}, "states_at_the_fermi_level_per_eV_per_atom_of_its_element": {"Hf 5d": 0.58, "Zr 4d": 0.63}}, "ground_state": {"method": "r²SCAN", "program": "our DFT code", "energy_above_hull_meV_per_atom": 26, "magnetic_order": "none"}, "notes_on_the_results": {"notes": ["Within 1.5 eV of the Fermi level the density of states, per eV and atom and averaged over about 0.1 eV, is highest (1.65) at +0.40 eV. Within 1.5 eV of the Fermi level it is lowest (0.58) at −0.45 eV."]}, "run_times": {"this_property": ["Our DFT code, r²SCAN single point with density of states (10 atoms, 7×7×7 k-mesh, 13×13×13 k-mesh for the density of states): 40 s on 16 vCPUs (AMD EPYC)."]}}